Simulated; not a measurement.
{"formula": "Bi10O12(SeO4)3", "space_group": "C2", "property": "spontaneous polarisation and its reversal", "method": {"name": "r²SCAN, by the Berry phase along a path from a relaxed non-polar structure, at 0 K", "program": "The DFT code, with our own scripts for that structure, the path, the branch and the barrier", "known_error": "In our tests on 22 ferroelectric phases, the polarisation at 0 K was typically 28% from the one measured at finite temperature and usually too high, by half or more in all five with barriers under 5 meV per atom. At worst it was 6.6 times the measured one in SrBi₂Ta₂O₉ and 3.5 times in Sn₂P₂S₆, or 1.9 and 2.3 times other published values, which we took up only after seeing those misses. No measurement tests the barrier or the field."}, "notes": ["The polarisation by this route is the change from the reference, a non-polar structure halfway to the reversed crystal, on the one branch that the Berry phase follows over 8 points of a path from there to the crystal, which are interpolated and not relaxed. It is the charge that this route carries, and one that moves other atoms, or turns whole molecules, can give another size or the opposite sign.", "The reference was relaxed with its symmetry held, and is given with its own axes, origin and order of sites.", "The reference is the top of the path. Another route could be easier.", "The ideal field comes from the path's steepest slope of the energy against the polarisation, with the whole crystal turning over at once. Real crystals switch at far lower fields, by moving the walls between domains, if they don't break down first.", "References were sought only in the crystal's primitive cell. An antipolar order that needs a larger cell wasn't tried, and could lie far lower, even below the crystal.", "Where a cation has a lone pair, as Pb, Bi and Sn can, r²SCAN can greatly overstate the polar distortion, as it did in PbTiO₃ and Sn₂P₂S₆.", "The values leave out spin–orbit coupling.", "The remaining notes are on the crystal's structure and ground state.", "With spin–orbit coupling a gap in r²SCAN is usually too narrow, so it needn't be nearer the real one than the gap without."], "caution": "Some of these results are doubtful; see the notes after them.", "structure": {"cell": {"a": 23.791, "b": 5.706, "c": 8.502, "beta": 97}, "sites": [["Bi", "4c", 0.0347, 0, 0.3156], ["Bi", "4c", 0.077, 0.4985, 0.5877], ["Bi", "4c", 0.1463, 0.4959, 0.2398], ["Bi", "4c", 0.1933, 0.9236, 0.5443], ["Bi", "4c", 0.2412, 0.4961, 0.8152], ["Se", "2a", 0, 0.4875, 0], ["Se", "4c", 0.1304, 0.9728, 0.9177], ["O", "2b", 0, 0.2064, 0.5], ["O", "2b", 0, 0.7231, 0.5], ["O", "4c", 0.0201, 0.3278, 0.8553], ["O", "4c", 0.0526, 0.6543, 0.079], ["O", "4c", 0.0798, 0.9031, 0.7759], ["O", "4c", 0.1007, 0.274, 0.3942], ["O", "4c", 0.1077, 0.7578, 0.4154], ["O", "4c", 0.1127, 0.0972, 0.0794], ["O", "4c", 0.1686, 0.7366, 0.9735], ["O", "4c", 0.1739, 0.1518, 0.8371], ["O", "4c", 0.1771, 0.5726, 0.6336], ["O", "4c", 0.2207, 0.7593, 0.3395], ["O", "4c", 0.2235, 0.2758, 0.3129]], "relaxed_in": "r²SCAN", "starting_structure": "a guess, made by putting other elements into another crystal's structure, and relaxing or resizing it with learned potentials"}, "values": {"spontaneous_polarisation_μC_per_cm2": null, "switching_barrier_upper_bound_meV_per_atom": 89.0, "polar_well_depth_upper_bound_meV_per_atom": 89.0, "ideal_switching_field_upper_bound_MV_per_cm": 149, "polarisation_by_this_route_μC_per_cm2": 17.1, "its_components_along_the_axes_μC_per_cm2": {"b": -17.1}, "quanta_between_branches_μC_per_cm2": {"b": 16.0}, "shifts_along_the_polarisation_Å": {"Bi1": -0.01, "Bi2": 0.0, "Bi3": 0.01, "Bi4": 0.42, "Bi5": 0.01, "Se1": 0.06, "Se2": 0.14, "O1": 0.17, "O2": 0.2, "O3": 0.97, "O4": -0.89, "O5": 0.54, "O6": -0.19, "O7": -0.01, "O8": -0.57, "O9": 0.14, "O10": 0.47, "O11": -0.43, "O12": -0.03, "O13": -0.2}, "reference_band_gap_eV": 2.09, "reference_energy_above_the_crystal_meV_per_atom": 89.0, "reference_structure": {"space_group": "C2/m", "cell": {"a": 23.656, "b": 5.557, "c": 8.556, "beta": 97.51}, "sites": [["Bi", "4i", 0.0826, 0, 0.5995], ["Bi", "4i", 0.1402, 0, 0.2298], ["Bi", "4i", 0.2404, 0, 0.8161], ["Bi", "4i", 0.3145, 0, 0.497], ["Bi", "4i", 0.4687, 0, 0.6749], ["Se", "2a", 0, 0, 0], ["Se", "4i", 0.3721, 0, 0.0738], ["O", "4h", 0, 0.2609, 0.5], ["O", "4i", 0.0309, 0, 0.1959], ["O", "4i", 0.0652, 0, 0.9401], ["O", "4i", 0.1776, 0, 0.6265], ["O", "4i", 0.4056, 0, 0.2568], ["O", "4i", 0.4156, 0, 0.9394], ["O", "8j", 0.1065, 0.2579, 0.4129], ["O", "8j", 0.1705, 0.2633, 0.9533], ["O", "8j", 0.2127, 0.2569, 0.3227]]}}, "ground_state": {"method": "r²SCAN", "program": "dft", "energy_above_hull_meV_per_atom": 0, "magnetic_order": "none"}, "notes_on_the_results": {"notes": ["The polarisation is given as this route's and not as the crystal's, since the route carries so little charge for its barrier that a field is unlikely to drive it.", "The shifts of the crystal's sites run from the reference to the crystal, and are measured from the mean of the O atoms. The largest shift in any direction is 1.57 Å, of O.", "The path has a gap at every point that was calculated.", "Another reference, in space group C2/m, lies 164 meV per atom above the crystal. Its unrelaxed path's barrier is 164 meV per atom. By that route the polarisation would be 14.9 μC/cm² along +b, since other atoms end in other places, and so more or less charge is carried across the crystal.", "The search went on to far references, which take a large shear, or a shift of over 1.2 Å for some atom or 0.56 Å as a root mean square. Their paths' values are printed only for comparison, since a real crystal may well not switch by so long a route.", "A far one, in space group C222, lies 172 meV per atom above the crystal. Its unrelaxed path's barrier is 764 meV per atom, and it carries 1.1 μC/cm².", "The remaining notes are on the crystal's structure and ground state.", "The ground state's band edges weren't searched for again with spin–orbit coupling, so its gap with that may be too wide.", "Without spin–orbit coupling, a wide gap in r²SCAN of an oxide of Bi is typically within about 10% of the measured edge of absorption."]}, "run_times": {"this_property": ["r²SCAN relaxation, 8 runs (37 atoms): from 9 s (24 k-points, 2 steps) to 1.9 min (25 k-points, 13 steps) on 16 vCPUs, summing to 6.9 min.", "r²SCAN single point with band energies, 6 runs (37 atoms): from 22 s (48 k-points, bands at 89 k-points) to 1.7 min (25 k-points, bands at 76 k-points) on 16 vCPUs, summing to 4.7 min.", "r²SCAN single point with Berry-phase polarisation, 31 runs (37 atoms, 75 k-points): 14 to 72 s each on 16 vCPUs, summing to 25 min.", "r²SCAN single point (37 atoms, 72 k-points): 41 s on 16 vCPUs (Intel Xeon).", "Together these used 10 vCPU-hours."]}}